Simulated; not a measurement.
{"formula": "Ga2O3", "crystal": "β-Ga2O3", "space_group": "C2/m", "property": "how much a point defect lowers the lattice thermal conductivity", "of": {"defect": "Fe between the atoms", "charge": 1, "unpaired_electrons": 3, "masses_amu": {"Fe": 55.8}, "1e20_per_cm3_as_percent_of_the_atoms": 0.11}, "series": ["Defects between the atoms in β-Ga2O3, at a charge of +1, as scatterers of heat", "Fe between the atoms in β-Ga2O3, at each charge, as a scatterer of heat", "Fe between the atoms in different crystals, at a charge of +1, as a scatterer of heat"], "method": {"programs": "VASP 6.6.1 for the forces, phono3py 4.13 for three-phonon scattering and the Boltzmann equation, FourPhonon 1.3 for four-phonon scattering, and our own scripts for the sum over the three lowest branches, isotope scattering (by Tamura's formula), relaxations, force constants and T-matrix", "steps": ["The defect's spin and starting structure were taken from a separate search of ours in VASP, among several structures.", "It was relaxed in r²SCAN in supercells of 90 and 160 sites, and from r²SCAN's structure in HSE06 and in PBEsol in 90, each at that method's own lattice constants, in a uniform background charge, with its spin held. Its distances and stretching constants are given for the large supercell in r²SCAN, and for the small one in the other two. ", "In each of those, force constants were calculated for the guest and its first neighbours, and for any far-moved or spin-bearing atoms and their neighbours, by moves of ±0.02 Å, with symmetry used for equivalent atoms. In r²SCAN's small supercell that was done for the nearest 16 atoms, out to about the second neighbours, and every method takes the outer ones' part from there. HSE06 and PBEsol take the change from the small supercell to the large one from r²SCAN. Further out, to about 9 Å, the change in the force constants comes from the defect's strain and the pure crystal's third-order constants.", "Each phonon's rate of scattering is the T-matrix's, which holds to all orders for one defect in an endless crystal (after Mingo and others, 2010). It's averaged over the defect's orientations, multiplied by the concentration, and added to the phonon's other rates. A rate that is given for a frequency is a weighted mean over the phonons within about 12% of it, each scaled to it as the fourth power (or within about 20% and as the square, for the pure crystal's). So near a sharp resonance it can be far from the rate at that very frequency. Mass and bonds interfere, so their separate parts don't add up to the whole. A resonance here is a frequency at which one scattering channel's phase shift rises through an odd multiple of π/2, where that channel scatters as strongly as it can. It may be sharp or very broad, and is counted only if the shift goes on by at least 0.1π before it falls back. The shifts are found with the crystal's spectrum smoothed over about 0.2% of its highest frequency, so a resonance that needs a sharper feature of that spectrum, such as a flat band's edge, isn't counted. In 200 tests on coarser grids of frequencies and wavevectors, 96% gave the same result within 3%. In the others the lowest resonance moved by up to 60%, or was found on only one grid.", "The pure crystal was relaxed in each method, at 0 K and with no thermal expansion. HSE06's was relaxed in r²SCAN with the hybrid's change in the forces and stress added, as found in a supercell of 90 atoms.", "Its harmonic force constants come from moving each atom by ±0.02 Å, in r²SCAN in a supercell of 160 atoms. HSE06's and PBEsol's are those, plus the method's own difference from r²SCAN in 90 atoms. Each supercell has one k-point, away from Γ, and a cutoff of 420 eV. The dipoles' long-range part has VASP's Born charges in PBEsol, and the electronic permittivity in r²SCAN from our DFT code. It's multiplied by 1.05 in HSE06 and 0.91 in PBEsol, as fitted to their distant force constants.", "Its third- and fourth-order constants were fitted to the forces in small, randomly shaken supercells, in r²SCAN and in PBEsol. HSE06 has no fit of its own. It takes r²SCAN's, with the third order multiplied by 0.99, the ratio of the two methods' cubic forces in one shaken supercell.", "The conductivity is the lattice's alone, with three-phonon, four-phonon and natural isotope scattering, and is a mean over directions unless one is named. Relaxation times were summed over a mesh of 2,990 wavevectors, except in the three lowest branches, which our own script summed over 6,000 distinct ones that crowd towards Γ. There the three- and four-phonon rates are interpolated, with the three-phonon ones near Γ calculated on meshes two and four times as fine. For longer waves than were calculated, both are taken to fall as the square of the frequency. What the full solution of the Boltzmann equation adds to the relaxation times' result was taken from a mesh of 126 wavevectors, and the tunnelling between branches was added."], "known_error": "This method missed our pass mark against measurements at 300 K. For 11 impurities that give few free carriers, r²SCAN's added thermal resistivity is typically off by a factor of 1.6, either way, where the mark was 1.5. The worst three are off by 2.5 to 3, and the conductivity itself typically by 22%. Of 21 pairs of their samples that differ clearly, 15 are in the right order. A twelfth impurity gave no result. No oxide or interstitial is in that check. It's much worse for dopants that give free carriers. For five in Si, 3C-SiC and GaN, the measured added resistivity is typically four times r²SCAN's, and can be far more, probably because the carriers' own scattering is left out. So these values aren't those of a crystal with that many free carriers. The change in the force constants is cut off beyond the nearest atoms, in every method alike. Against r²SCAN's own forces for a frozen sound wave, on ten dopants, that put the bonds' part of the scattering off by about 10% in the middle of the acoustic band, and by a typical factor of 1.5 (2.7 at worst) at the lowest frequencies tested, either way. Against published calculations of 12 defects, r²SCAN's added resistivity is within 40% for nine. For three shallow dopants it's about two to four times smaller than theirs, which we haven't explained."}, "results": {"r²SCAN": {"mean_conductivity_at_300_K_without_free_carriers_W_per_m_K": {"pure": 19.0, "1e17 per cm³": 19.0, "1e18 per cm³": 18.9, "1e19 per cm³": 18.2, "1e20 per cm³": 14.5, "1e21 per cm³": 7.33}, "defects_per_cm3_that_lower_it_by": {"a tenth": 2.8e+19, "half": 4.8e+20}, "with_1e20_defects_per_cm3": {"fall_at_300_K_percent": 24, "added_thermal_resistivity_at_300_K_m_K_per_kW": 17, "conductivity_at_300_K_with_part_of_the_scattering_W_per_m_K": {"the change of the bonds alone, as if the guest had no mass": 14.7}, "other_conductivities_W_per_m_K": {"along a, at 300 K": {"pure": 14.1, "with_defects": 10.8}, "along b, at 300 K": {"pure": 24.5, "with_defects": 18.4}, "across a and b, at 300 K": {"pure": 18.6, "with_defects": 14.3}, "at 200 K": {"pure": 32.5, "with_defects": 21.4}, "at 400 K": {"pure": 13.6, "with_defects": 11.1}, "at 600 K": {"pure": 8.71, "with_defects": 7.61}, "with boundaries that limit free paths to 20 nm, at 300 K": {"pure": 6.17, "with_defects": 5.2}, "with boundaries that limit free paths to 100 nm, at 300 K": {"pure": 10.2, "with_defects": 7.94}, "with boundaries that limit free paths to 1000 nm, at 300 K": {"pure": 15.0, "with_defects": 11.1}}, "below_which_half_of_the_heat_is_carried_by_relaxation_times_at_300_K": {"frequency_THz": {"pure": 2.3}, "free_path_nm": {"pure": 79}}, "mean_scattering_rates_of_phonons_at_300_K_per_ns": {"1 THz": {"by_the_defects": 2.8, "by_their_bonds_alone": 0.62, "in_the_pure_crystal": 16}, "1.5 THz": {"by_the_defects": 15, "by_their_bonds_alone": 4.2, "in_the_pure_crystal": 36}, "2 THz": {"by_the_defects": 13, "by_their_bonds_alone": 55, "in_the_pure_crystal": 63}, "3 THz": {"by_the_defects": 92, "by_their_bonds_alone": 95, "in_the_pure_crystal": 130}, "4 THz": {"by_the_defects": 83, "by_their_bonds_alone": 87, "in_the_pure_crystal": 210}, "6 THz": {"by_the_defects": 95, "by_their_bonds_alone": 97, "in_the_pure_crystal": 320}}}, "lowest_resonance": {"frequency_THz": 1.2}, "the_guest's_neighbours": [{"to": "1 O", "distance_Å": 1.81, "stretching_constant_eV_per_Å2": 17.9}, {"to": "2 O", "distance_Å": 2.0, "stretching_constant_eV_per_Å2": 6.9}, {"to": "1 Ga", "distance_Å": 2.33, "stretching_constant_eV_per_Å2": 6.7}], "principal_stiffnesses_against_moving_that_atom_alone_eV_per_Å2": {"Fe": [4.3, 9.2, 31.1]}}, "HSE06": {"mean_conductivity_at_300_K_without_free_carriers_W_per_m_K": {"pure": 16.4, "1e17 per cm³": 16.4, "1e18 per cm³": 16.4, "1e19 per cm³": 15.8, "1e20 per cm³": 12.8, "1e21 per cm³": 6.94}, "defects_per_cm3_that_lower_it_by": {"a tenth": 3.1e+19, "half": 5.9e+20}, "with_1e20_defects_per_cm3": {"fall_at_300_K_percent": 22, "added_thermal_resistivity_at_300_K_m_K_per_kW": 17, "conductivity_at_300_K_with_part_of_the_scattering_W_per_m_K": {"the change of the bonds alone, as if the guest had no mass": 13.5}, "other_conductivities_W_per_m_K": {"along a, at 300 K": {"pure": 12.1, "with_defects": 9.5}, "along b, at 300 K": {"pure": 20.9, "with_defects": 16.1}, "across a and b, at 300 K": {"pure": 16.3, "with_defects": 12.7}, "at 200 K": {"pure": 27.7, "with_defects": 18.9}, "at 400 K": {"pure": 11.8, "with_defects": 9.77}, "at 600 K": {"pure": 7.61, "with_defects": 6.75}, "with boundaries that limit free paths to 20 nm, at 300 K": {"pure": 5.65, "with_defects": 4.82}, "with boundaries that limit free paths to 100 nm, at 300 K": {"pure": 9.04, "with_defects": 7.14}, "with boundaries that limit free paths to 1000 nm, at 300 K": {"pure": 13.1, "with_defects": 9.82}}, "below_which_half_of_the_heat_is_carried_by_relaxation_times_at_300_K": {"frequency_THz": {"pure": 2.2}, "free_path_nm": {"pure": 74}}, "mean_scattering_rates_of_phonons_at_300_K_per_ns": {"1 THz": {"by_the_defects": 0.78, "by_their_bonds_alone": 0.45, "in_the_pure_crystal": 21}, "1.5 THz": {"by_the_defects": 100, "by_their_bonds_alone": 2.7, "in_the_pure_crystal": 47}, "2 THz": {"by_the_defects": 25, "by_their_bonds_alone": 24, "in_the_pure_crystal": 82}, "3 THz": {"by_the_defects": 98, "by_their_bonds_alone": 93, "in_the_pure_crystal": 160}, "4 THz": {"by_the_defects": 88, "by_their_bonds_alone": 93, "in_the_pure_crystal": 280}, "6 THz": {"by_the_defects": 98, "by_their_bonds_alone": 100, "in_the_pure_crystal": 380}}}, "lowest_resonance": {"frequency_THz": 1.6}, "the_guest's_neighbours": [{"to": "1 O", "distance_Å": 1.82, "stretching_constant_eV_per_Å2": 17.6}, {"to": "1 O", "distance_Å": 2.0, "stretching_constant_eV_per_Å2": 7.6}, {"to": "1 O", "distance_Å": 2.02, "stretching_constant_eV_per_Å2": 6.9}, {"to": "1 Ga", "distance_Å": 2.35, "stretching_constant_eV_per_Å2": 6.6}], "principal_stiffnesses_against_moving_that_atom_alone_eV_per_Å2": {"Fe": [4.8, 8.9, 30.8]}}, "PBEsol": {"mean_conductivity_at_300_K_without_free_carriers_W_per_m_K": {"pure": 17.2, "1e17 per cm³": 17.2, "1e18 per cm³": 17.1, "1e19 per cm³": 16.4, "1e20 per cm³": 13.1, "1e21 per cm³": 6.61}, "defects_per_cm3_that_lower_it_by": {"a tenth": 2.8e+19, "half": 4.8e+20}, "with_1e20_defects_per_cm3": {"fall_at_300_K_percent": 24, "added_thermal_resistivity_at_300_K_m_K_per_kW": 18, "conductivity_at_300_K_with_part_of_the_scattering_W_per_m_K": {"the change of the bonds alone, as if the guest had no mass": 13.1}, "other_conductivities_W_per_m_K": {"along a, at 300 K": {"pure": 12.5, "with_defects": 9.61}, "along b, at 300 K": {"pure": 22.4, "with_defects": 16.9}, "across a and b, at 300 K": {"pure": 16.8, "with_defects": 12.8}, "at 200 K": {"pure": 29.1, "with_defects": 19.3}, "at 400 K": {"pure": 12.3, "with_defects": 10.1}, "at 600 K": {"pure": 7.93, "with_defects": 6.94}, "with boundaries that limit free paths to 20 nm, at 300 K": {"pure": 5.83, "with_defects": 4.93}, "with boundaries that limit free paths to 100 nm, at 300 K": {"pure": 9.48, "with_defects": 7.44}, "with boundaries that limit free paths to 1000 nm, at 300 K": {"pure": 13.8, "with_defects": 10.2}}, "below_which_half_of_the_heat_is_carried_by_relaxation_times_at_300_K": {"frequency_THz": {"pure": 2.2}, "free_path_nm": {"pure": 72}}, "mean_scattering_rates_of_phonons_at_300_K_per_ns": {"1 THz": {"by_the_defects": 9.2, "by_their_bonds_alone": 0.85, "in_the_pure_crystal": 18}, "1.5 THz": {"by_the_defects": 8.1, "by_their_bonds_alone": 7.3, "in_the_pure_crystal": 40}, "2 THz": {"by_the_defects": 16, "by_their_bonds_alone": 96, "in_the_pure_crystal": 70}, "3 THz": {"by_the_defects": 89, "by_their_bonds_alone": 83, "in_the_pure_crystal": 140}, "4 THz": {"by_the_defects": 84, "by_their_bonds_alone": 88, "in_the_pure_crystal": 230}, "6 THz": {"by_the_defects": 110, "by_their_bonds_alone": 100, "in_the_pure_crystal": 350}}}, "lowest_resonance": {"frequency_THz": 1.1}, "the_guest's_neighbours": [{"to": "1 O", "distance_Å": 1.8, "stretching_constant_eV_per_Å2": 17.7}, {"to": "1 O", "distance_Å": 1.94, "stretching_constant_eV_per_Å2": 8.6}, {"to": "1 O", "distance_Å": 2.03, "stretching_constant_eV_per_Å2": 5.3}, {"to": "1 Ga", "distance_Å": 2.34, "stretching_constant_eV_per_Å2": 6.3}], "principal_stiffnesses_against_moving_that_atom_alone_eV_per_Å2": {"Fe": [4.4, 9.0, 30.1]}}}, "agreement": "At 300 K, 1e20 of these defects per cm³ lower the mean conductivity by 24% in r²SCAN, 22% in HSE06 and 24% in PBEsol. So the methods agree closely on the added resistivity, whose largest value is 1.09 times the smallest. The lowest resonance is at 1.2 THz in r²SCAN, 1.6 THz in HSE06 and 1.1 THz in PBEsol.", "structure": {"host": {"cell_in_Å": {"r²SCAN": {"a": 12.276, "b": 3.047, "c": 5.822, "β": 103.8}, "HSE06": {"a": 12.285, "b": 3.042, "c": 5.807, "β": 103.736}, "PBEsol": {"a": 12.273, "b": 3.049, "c": 5.811, "β": 103.733}}, "sites_in_r²SCAN": [["Ga", "4i", 0.0907, 0.0, 0.295], ["Ga", "4i", 0.3412, 0.0, 0.1853], ["O", "4i", 0.1647, 0.0, 0.6094], ["O", "4i", 0.1733, 0.0, 0.0629], ["O", "4i", 0.4963, 0.0, 0.7561]], "starting_structure": "a measured one from the Crystallography Open Database"}, "the_guest's_place_in_r²SCAN_as_fractions_of_the_cell": [0.243, 0.497, 0.506], "nearby_atoms_in_r²SCAN_in_Å_from_the_guest_with_x_along_a_and_y_in_the_plane_of_a_and_b": [["Fe", 0.0, 0.0, 0.0], ["O", 1.66, 0.01, -0.73], ["O", -1.23, -1.46, 0.6], ["O", -1.23, 1.47, 0.6], ["Ga", 1.91, 0.01, 1.34], ["O", 0.39, 0.01, 2.52], ["Ga", -1.65, -1.52, -1.27], ["Ga", -1.65, 1.54, -1.27], ["Ga", -1.68, 0.01, 1.99], ["O", -0.22, -1.51, -2.51], ["O", -0.22, 1.53, -2.51], ["Ga", 1.75, -1.56, -1.92], ["Ga", 1.75, 1.58, -1.92], ["O", -2.64, 0.01, -1.53], ["O", 1.31, -3.0, -0.67], ["O", 1.31, 3.02, -0.67]]}, "notes": {"on all the methods": ["These values are for this defect alone, spread at random, with no clusters or precipitates. The higher concentrations may be far more than the crystal can dissolve.", "A charged defect comes with free carriers or with other defects that balance its charge, and their own scattering is left out, as is any heat that carriers conduct. For a shallow dopant, the free carriers can scatter more than the dopant does.", "The charge's pull on the ions is included only within the supercell. In 16 tests in r²SCAN, carrying it on to 11 Å by Coulomb's law typically raised the added resistivity by about 10% (from −4 to +21%), so it's probably a little low here, unless other charges screen that pull. The rates at the lowest frequencies typically rose by half, and at most nearly threefold, while some others fell. In 56 more tests it moved the lowest resonance by over 10% in about a tenth, and at most by a factor of two.", "Scattering by the defect's spin, or by its hopping between equivalent distortions, is left out.", "Spin–orbit coupling is left out.", "In r²SCAN, the added resistivity at 1e20 per cm³ changes by 3.6% without the finest mesh of wavevectors, by relaxation times, and by 0.76% if the second neighbours' own force constants come from the strain alone.", "One of the pure crystal's shear moduli can be found from its long waves in two ways, which elasticity requires to agree. As speeds of sound, they differ by 8% in r²SCAN, probably from errors in the supercell's most distant force constants. ", "The pure crystal's own force constants and scattering rates were calculated once beforehand, in 1,291 core-hours, which the runs below leave out.", "VASP prints its BRMIX warning once in a charged cell's first, rough run, since that starts from neutral atoms' density. That one is harmless."], "on r²SCAN": ["The guest is held so loosely that it would move by 0.23 Å (root mean square) along its softest direction at 300 K, against 0.09 Å in the pure crystal. Harmonic force constants describe that poorly, so these values are rough."], "on HSE06": ["The guest is held so loosely that it would move by 0.18 Å (root mean square) along its softest direction at 300 K, against 0.09 Å in the pure crystal. Harmonic force constants describe that poorly, so these values are rough."], "on PBEsol": ["The guest is held so loosely that it would move by 0.25 Å (root mean square) along its softest direction at 300 K, against 0.09 Å in the pure crystal. Harmonic force constants describe that poorly, so these values are rough."]}, "run_times": ["r²SCAN relaxation in VASP, 5 runs (91 to 161 atoms): 1,277 to 3,439 s each on 32 vCPUs (AMD EPYC, Intel Xeon).", "r²SCAN force constants in VASP, 19 runs (91 to 161 atoms): 2,080 to 6,157 s each on 32 vCPUs (AMD EPYC, Intel Xeon).", "the change in the force constants, and the supercell's stability, 4 runs: 1 to 4 s each on 4 vCPUs (AMD EPYC, Intel Xeon).", "the T-matrix, and the Boltzmann equation in phono3py, 3 runs: 111 to 162 s each on 16 vCPUs (AMD EPYC, Intel Xeon).", "the scattering's phase shifts, for any resonances, 3 runs: 67 to 105 s each on 16 vCPUs (AMD EPYC, Intel Xeon).", "HSE06 relaxation in VASP, 2 runs (91 atoms): 1,741 to 6,415 s each on 32 vCPUs (AMD EPYC).", "HSE06 single point, with the orbitals' phases, in VASP (91 atoms): 2,223 s on 32 vCPUs (Intel Xeon).", "HSE06 force constants in VASP, 11 runs (91 atoms): 6,971 to 13,407 s each on 32 vCPUs (AMD EPYC, Intel Xeon).", "PBEsol relaxation in VASP (91 atoms): 1,699 s on 16 vCPUs (AMD EPYC).", "PBEsol force constants in VASP, 4 runs (91 atoms): 2,565 to 3,221 s each on 16 vCPUs (AMD EPYC)."]}